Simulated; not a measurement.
{"formula": "SrIrIn3", "space_group": "Pnma", "property": "plasma frequency and Fermi velocity", "method": {"name": "r²SCAN", "program": "The DFT code and BoltzTraP2 26.3.1", "known_error": "In our tests on 28 metals, its plasma frequencies missed the measured ones by 13% in the median and were mostly too high, most of all in the magnets Fe and FeSn, at 1.7 and 2.6 times the measured."}, "notes": ["BoltzTraP2 interpolated the bands from 1308 irreducible k-points. The sums over the Fermi surface are at 300 K, without spin–orbit coupling. The plasma frequency is Drude's, unscreened. All electrons are taken to have one mean free path λ, which isn't calculated. Correlations that make electrons heavier are left out."], "structure": {"cell": {"a": 9.166, "b": 4.513, "c": 11.943}, "sites": [["Sr", "4c", 0.195, 0.25, 0.0014], ["Ir", "4c", 0.1103, 0.25, 0.356], ["In", "4c", 0.0566, 0.25, 0.5818], ["In", "4c", 0.3572, 0.25, 0.7156], ["In", "4c", 0.3862, 0.25, 0.2856]], "relaxed_in": "r²SCAN", "starting_structure": "a calculated one from the Alexandria database"}, "values": {"plasma_frequency_eV": 3.66, "rms_fermi_velocity_1e5_m_per_s": 5.08, "resistivity_times_mean_free_path_1e-16_ohm_m2": 19.7, "lowest_plasma_frequency_eV": 2.75, "highest_plasma_frequency_eV": 4.71, "resistivity_times_mean_free_path_along_best_axis_1e-16_ohm_m2": 12.1, "resistivity_times_mean_free_path_along_worst_axis_1e-16_ohm_m2": 35.1}, "ground_state": {"method": "r²SCAN", "program": "dft", "energy_above_hull_meV_per_atom": 18, "magnetic_order": "none"}, "notes_on_the_results": {"notes": ["The plasma frequency is 4.71 eV along b, 3.23 along a and 2.75 along c, with a root mean square of 3.66. On their own k-mesh, these sums have 0.49 states per eV and atom at the Fermi level.", "The resistivity times λ is 12.1 × 10⁻¹⁶ Ω m² along b, 24.3 along a and 35.1 along c, with a harmonic mean of 19.7."]}, "run_times": {"this_property": ["r²SCAN single point with band energies, 10 runs (20 atoms, 108 k-points): from 23 s (bands at 36 k-points) to 2.3 min (bands at 320 k-points) on 16 vCPUs, summing to 12 min.", "BoltzTraP2, band interpolation and Boltzmann transport, 5 runs (20 atoms): from 2 s (10 bands, 36 irreducible k-points) to 10 s (11 bands, 1,308 irreducible k-points) on 4 vCPUs (AMD EPYC), summing to 21 s.", "Together these used 3.3 vCPU-hours."]}}